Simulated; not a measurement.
{"formula": "Ag5AsSe4", "space_group": "P1", "property": "Seebeck coefficient against doping and temperature", "of": {"carriers": "holes"}, "method": {"name": "Boltzmann equation at a constant relaxation time, on HSE06's bands with spin–orbit coupling, as our own script fitted them to its levels and r²SCAN's", "program": "The DFT code and BoltzTraP2 26.3.1", "known_error": "In our only tests with gaps over 1 eV in r²SCAN, on three oxides and TiCoSb, whose gaps reach 2.2 eV, it fell short of all 14 measured coefficients, typically by a third."}, "notes": ["BoltzTraP2 interpolated the bands from 541 k-points that symmetry leaves distinct, and misses further points near the edges by about 2 meV.", "Each mass is that of one parabolic band with as many holes and the same conductivity or Seebeck coefficient.", "The values without an axis are for grains of all orientations side by side. In so low a symmetry the axes are the conductivity's principal ones, which are found anew at each doping and temperature.", "While one sign of carrier conducts, the coefficient depends on how the relaxation time changes with energy, and not on its length. The second set of values has scattering in proportion to the density of states, which in doped crystals missed measurements by more, nearly always falling short, and sometimes had the wrong sign.", "The highest power factor is sought among the dopings of 10¹⁷ to 10²¹ per cm³ that give the coefficient the carriers' own sign, and leave the Fermi level within 0.5 eV of the gap.", "Doping only moves the Fermi level in the static crystal's bands, which is crude at 10²¹ per cm³. Phonon drag and polarons are left out, and whether the crystal can be so doped or so heated isn't calculated.", "The remaining notes are on the crystal's structure and ground state.", "r²SCAN+rVV10 puts Cu's and Ag's filled d levels too high, so such a compound's gap is typically 0.6 to 1.1 eV too narrow, and can close."], "caution": "The crystal's structure or ground state is in some doubt; see the notes after the results.", "structure": {"cell": {"a": 4.361, "b": 6.647, "c": 7.8, "alpha": 94.12, "beta": 91.54, "gamma": 80.26}, "sites": [["Ag", "1a", 0, 0, 0], ["Ag", "1a", -0.3231, 0.2963, 0.6479], ["Ag", "1a", 0.2505, 0.983, 0.6653], ["Ag", "1a", 1.1072, 0.5625, 0.8159], ["Ag", "1a", 0.4352, -0.0041, 0.2994], ["As", "1a", 0.1121, 0.5599, 0.3138], ["Se", "1a", -0.0777, 0.2426, 0.3501], ["Se", "1a", 0.4154, 0.2237, 0.9179], ["Se", "1a", 0.8449, 0.7511, 0.5593], ["Se", "1a", 0.7465, 0.7, 0.0988]], "relaxed_in": "r²SCAN+rVV10", "starting_structure": "a calculated one from the Alexandria database"}, "values": {"net_doping_per_cm3": [1e+18, 1e+19, 1e+20, 1e+21], "seebeck_coefficient_microvolt_per_K": {"300 K": [522, 327, 152, 41], "600 K": [623, 425, 234, 79], "900 K": [679, 481, 286, 113]}, "seebeck_coefficient_with_scattering_by_density_of_states_microvolt_per_K": {"300 K": [446, 253, 90, 11], "600 K": [549, 352, 165, 26], "900 K": [608, 411, 217, 51]}, "seebeck_coefficient_by_axis_microvolt_per_K": {"best conducting": {"300 K": [526, 331, 156, 36], "600 K": [622, 425, 232, 68], "900 K": [671, 473, 277, 95]}, "second": {"300 K": [516, 321, 144, 33], "600 K": [613, 415, 224, 77], "900 K": [673, 476, 282, 121]}, "third": {"300 K": [500, 306, 142, 89], "600 K": [669, 472, 293, 149], "900 K": [755, 558, 365, 184]}}, "conductivity_over_relaxation_time_1e18_per_ohm_m_s": {"300 K": [0.031, 0.31, 2.8, 18], "600 K": [0.024, 0.24, 2.3, 16], "900 K": [0.019, 0.19, 1.8, 14]}, "conductivity_over_relaxation_time_by_axis_1e18_per_ohm_m_s": {"best conducting": {"300 K": [0.063, 0.62, 5.8, 36], "600 K": [0.05, 0.5, 4.7, 32], "900 K": [0.039, 0.38, 3.7, 26]}, "second": {"300 K": [0.025, 0.25, 2.2, 11], "600 K": [0.018, 0.18, 1.7, 10], "900 K": [0.014, 0.14, 1.3, 9.3]}, "third": {"300 K": [0.0056, 0.055, 0.43, 5.0], "600 K": [0.0046, 0.046, 0.45, 5.3], "900 K": [0.0049, 0.049, 0.5, 5.4]}}, "undoped_seebeck_coefficient_microvolt_per_K": {"900 K": -442}, "undoped_seebeck_coefficient_with_scattering_by_density_of_states_microvolt_per_K": {"900 K": -656}, "undoped_seebeck_coefficient_by_axis_microvolt_per_K": {"best conducting": {"900 K": -202}, "second": {"900 K": -757}, "third": {"900 K": -481}}, "undoped_conductivity_over_relaxation_time_1e18_per_ohm_m_s": {"900 K": 0.00061}, "undoped_conductivity_over_relaxation_time_by_axis_1e18_per_ohm_m_s": {"best conducting": {"900 K": 0.00082}, "second": {"900 K": 0.00057}, "third": {"900 K": 0.00043}}, "undoped_carriers_of_each_sign_per_cm3": {"900 K": 9000000000000000.0}, "fermi_level_below_the_valence_band_top_eV": {"300 K": [-0.09, -0.03, 0.05, 0.21], "600 K": [-0.25, -0.13, 0.0, 0.19], "900 K": [-0.43, -0.25, -0.07, 0.16]}, "conductivity_mass_in_electron_masses": {"300 K": [0.9, 0.91, 1.0, 1.6], "600 K": [1.2, 1.2, 1.2, 1.8], "900 K": [1.5, 1.5, 1.5, 2.1]}, "seebeck_mass_in_electron_masses": {"300 K": [1.2, 1.3, 1.3, 1.4], "600 K": [1.4, 1.4, 1.4, 1.4], "900 K": [1.4, 1.4, 1.4, 1.4]}, "highest_power_factor_over_relaxation_time_1e10_W_per_m_K2_s": {"300 K": 6.6, "600 K": 15, "900 K": 20}, "doping_at_that_power_factor_per_cm3": {"300 K": 1e+20, "600 K": 3e+20, "900 K": 4e+20}, "seebeck_coefficient_at_that_power_factor_microvolt_per_K": {"300 K": 140, "600 K": 162, "900 K": 171}, "gap_of_these_bands_eV": 1.52}, "ground_state": {"method": "r²SCAN+rVV10", "program": "dft", "energy_above_hull_meV_per_atom": 28, "magnetic_order": "none"}, "notes_on_the_results": {"notes": ["The bands are r²SCAN's, corrected by a fit to HSE06's own levels at 53 k-points. Near the edges the fit misses a point that is left out of it by about 6 meV, on average.", "The bands have a gap of 1.52 eV, against a gap of 1.06 eV in r²SCAN with spin–orbit coupling.", "Within 0.3 eV of their top, the valence bands have maxima at the zone-boundary point k = (0, 0.5, 0) (one valley) and at the zone-boundary point k = (0, 0, 0.5) (one valley, in one spin–orbit branch, 0.16 eV lower). Here k is in the reciprocal axes of the conventional cell. Valleys with a barrier of under 15 meV between them count as one. Where the coupling parts the spins, a valley that is named for a point may lie beside it.", "The undoped values hang on the gap, and the coefficient above all on the assumption that electrons and holes have the same relaxation time. At 900 K they hold only for a perfect crystal, since a real one's defects can outnumber so few carriers. At 300 and 600 K the gap is too wide for the sums to give them.", "The remaining notes are on the crystal's structure and ground state.", "The crystal's relaxation moved far from the starting structure."]}, "run_times": {"this_property": ["r²SCAN single point (10 atoms, 48 k-points): 17 s on 4 vCPUs (AMD EPYC).", "r²SCAN single point (10 atoms, 180 k-points): 20 s on 16 vCPUs (AMD EPYC).", "r²SCAN single point with band energies (10 atoms, 48 k-points, bands at 154 k-points): 18 s on 16 vCPUs (AMD EPYC).", "r²SCAN single point with band energies, 3 runs (10 atoms, 48 k-points): from 20 s (bands at 15 k-points) to 31 s (bands at 44 k-points) on 4 vCPUs (AMD EPYC), summing to 78 s.", "r²SCAN+SOC single point with band energies, 11 runs (10 atoms, 48 k-points): from 36 s (bands at 87 k-points) to 2.2 min (bands at 75 k-points) on 16 vCPUs, summing to 13 min.", "Gaussian-process model of a hybrid's correction to the bands, 4 runs: 3 s each on 4 vCPUs (Intel Xeon), summing to 12 s.", "HSE06+SOC single point with band energies, 4 runs (10 atoms, 20 k-points, light settings): from 6.5 min to 7.8 min (both of those: bands at 9 k-points) on 16 vCPUs (Intel Xeon), summing to 29 min.", "BoltzTraP2, band interpolation and Boltzmann transport (10 atoms, 14 bands, 541 irreducible k-points): 8 s on 4 vCPUs (Intel Xeon).", "BoltzTraP2, band interpolation and search for valleys (10 atoms, 14 bands, 541 irreducible k-points): 5 s on 4 vCPUs (Intel Xeon).", "Together these used 11 vCPU-hours."]}}